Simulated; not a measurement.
{"formula": "Y4SnSeS2", "space_group": "P2/m", "property": "optical response and colour of a metal", "method": {"name": "r²SCAN", "program": "dft", "known_error": "In our tests on 21 metals, its reflectance near 633 nm missed the measured one by 4 percentage points in the median, but by 19 to 28 in copper, TiN and AuAl₂, and in an earlier test by 38 in VN."}, "notes": ["The spectrum is that of independent particles, without local fields or spin–orbit coupling. The free electrons' damping isn't calculated, but taken as 0.1 eV. The transitions between bands are smeared by 0.1 eV, and their lifetimes, which would smooth peaks and dips, are left out.", "A reflectance is a flat surface's at normal incidence, and the colour is that of its mirror reflection in daylight. They and ε are means over polarisations. The film is free-standing and has that mean ε, and the sunlight is AM1.5G. The sphere is far smaller than the wavelength, and a value for a range is a mean over photon energy.", "The lowest plasmon is taken as the first energy at which ε₁ rises through zero with an ε₂ under 2, or under 5 if that zero is sharp. The strongest peak of energy loss can lie far higher. Over 8 eV ε₁ often grazes zero, so the plasmon can be many eV wide, and another zero could have counted. Its energy hasn't been tested against measurement."], "values": {"unscreened_plasma_energy_of_free_electrons_eV": 3.45, "least_unscreened_plasma_energy_over_polarisations_eV": 3.21, "polarisation_of_plasmon_and_onset": "in the direction in which the crystal conducts best", "lowest_plasmon_eV": 16.55, "interband_onset_eV": null, "reflectance_percent": {"450 nm": 35, "550 nm": 34, "633 nm": 35, "650 nm": 35}, "permittivity_at_633_nm": {"ε1": 2.3, "ε2": 8.5}, "interband_ε2": {"0.5 eV": 39, "0.75 eV": 22, "1 eV": 13, "1.25 eV": 9.0, "1.5 eV": 8.0, "2 eV": 8.2, "3 eV": 7.9, "5 eV": 5.7}, "colour_CIELAB": {"L*": 65, "a*": 1, "b*": -1, "C*": 1}, "sunlight_absorbed_by_an_opaque_piece_percent": 55, "daylight_through_a_10_nm_film_percent": 46, "width_of_hyperbolic_range_eV": 0.0, "absorption_of_a_small_sphere_in_water_um2_per_um3": {"400 to 700 nm": 21, "700 to 1350 nm": 13}, "mean_interband_ε2_from_800_to_2500_nm": 16}, "structure": {"cell": {"a": 7.086, "b": 4.069, "c": 7.086, "beta": 109.36}, "sites": [["Y", "2m", 0.2455, 0, 0.7336], ["Y", "2n", 0.2604, 0.5, 0.2678], ["Sn", "1a", 0, 0, 0], ["Se", "1e", 0.5, 0.5, 0], ["S", "1f", 0, 0.5, 0.5], ["S", "1g", 0.5, 0, 0.5]], "relaxed_in": "r²SCAN", "starting_structure": "a calculated one from the Alexandria database"}, "ground_state": {"method": "r²SCAN", "program": "dft", "energy_above_hull_meV_per_atom": 50, "magnetic_order": "none"}, "notes_on_the_results": {"notes": ["The free electrons' plasma energy is 3.45 eV (3.6 nearly perpendicular to the bc plane, 3.5 at 8° from c and 3.2 along b). The plasmon is given for light polarised in the direction in which the crystal conducts best. That polarisation's ε₁ first rises through zero at 1.62 eV, but with an ε₂ of 7.8 that is too damped to count as a plasmon. The lowest zero that is sharp, or has little loss, is the plasmon at 16.55 eV.", "For light polarised in the direction in which the crystal conducts best, the ε₂ of the transitions between bands is already over 1 at 0.3 eV, the lowest energy that is looked at, so no onset is given. A clear window, in which it stays under 1 just above the plasmon, is looked for only where the plasmon lies under 5 eV.", "At 633 nm, depending on the polarisation, the reflectance runs from 31 to 37%, a contrast of 7 points by the unrounded values.", "The absorption of a small sphere of it in water has no strong, clear peak between 0.5 and 5 eV. The sphere's plasmon needs ε₁ near −3.5 and a small ε₂.", "From 7.18 eV to 7.63 eV, ε₁ is negative for one polarisation and positive for another, and that is the widest of several such stretches. But to count as hyperbolic it has to be larger in size than ε₂ in both, and no such range is 0.05 eV wide. Within that stretch it comes nearest at 7.29 eV, where ε is −0.47 + 6.6i at 51° from c and 0.40 + 5.9i along b."]}, "run_times": {"this_property": ["r²SCAN single point with independent-particle optics (8 atoms, 324 k-points, 118 bands, k·p interpolation between the k-points): 99 s on 4 vCPUs (AMD EPYC)."]}}